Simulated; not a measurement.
{"formula": "CaLaN", "space_group": "P3m1", "property": "relaxed structure and formation energy", "method": {"name": "r²SCAN+rVV10", "program": "dft"}, "notes": ["A learned potential took the relaxation's first steps, and DFT finished it. No distortion of lower symmetry was looked for, except any that an order of spins or orbitals brings, so the crystal may be unstable against one.", "The formation energy is relative to fcc Ca, double hcp La and N₂ molecules.", "Its gap is called direct or indirect in the zone of the magnetic cell, which is twice as large as the crystal's primitive cell and folds its bands.", "r²SCAN+rVV10 can choose the wrong magnetic order, or give one to a crystal that really has none."], "caution": "Some of these results are doubtful; see the notes after them.", "structure": {"cell": {"a": 4.03, "c": 6.003}, "sites": [["Ca", "1a", 0, 0, 0], ["La", "1b", "1/3", "2/3", 0.4771], ["N", "1a", 0, 0, 0.382]], "relaxed_in": "r²SCAN+rVV10", "before_relaxation": {"source": "a calculated one from the Alexandria database", "space_group": "Cm", "cell": {"a": 6.872, "b": 3.946, "c": 7.021, "beta": 109.86}, "sites": [["Ca", "2a", 0, 0, 0], ["La", "2a", 0.4887, 0, 0.4523], ["N", "2a", 0.1199, 0, 0.3483]]}}, "values": {"formation_energy_eV_per_atom": -0.98, "cohesive_energy_eV_per_atom": 4.73, "band_gap_eV": 0.37, "gap_is_direct": false, "least_direct_gap_eV": 0.89, "density_g_per_cm3": 3.8, "volume_Å3_per_atom": 28.14, "magnetic_order": "antiferromagnetic", "kind_of_order_is_decided_in_this_method": true, "net_moment_μB_per_formula_unit": 0.0, "dimensions_of_bonding": 3, "is_polar": true, "nearest_neighbours_Å": {"Ca–N": 2.29, "La–N": 2.4}, "neighbours": {"Ca": "1 N at 2.29 Å and 6 La (3 at 3.69 and 3 at 3.91 Å)", "La": "3 N at 2.40 Å, 6 Ca (3 at 3.69 and 3 at 3.91 Å) and 6 La at 4.03 Å", "N": "1 Ca at 2.29 Å and 3 La at 2.40 Å [NCaLa₃ tetrahedron, angles 104 to 115°]"}, "energy_above_hull_meV_per_atom": null}, "notes_on_the_results": {"notes": ["The energy above the hull has no value, since the competing phases weren't searched for spins that no one atom holds, which could lower them too. Nor were the elements, so the formation energy may be too low. The crystal's state without spin lies at least 113 meV per atom above the hull, by our list of measured and predicted phases in the same method, and perhaps much more. Another structure of this formula, one from Alexandria in space group P4/nmm, lies 56 meV per atom below the crystal's state without spin.", "The crystal's relaxation moved far from the starting structure.", "The crystal's relaxation began in space group Cm with 3 atoms in the primitive cell, and ended within 0.03 Å of the higher symmetry of space group P3m1.", "Through its 3 N, La shares corners with 6 La (La–N–La 115°). That count leaves out Ca.", "The crystal's strongest bonds, judged by their lengths, formed layers before its relaxation, and now form a three-dimensional network. A bond that joins them, Ca–La, has shortened from 4.30 to 3.91 Å.", "The spin density's absolute value adds up to 0.78 μB per formula unit, and the moments within atomic spheres, without their signs, to 0.05. Before it's relaxed, this state lies 31 meV per atom below the one without spin. DFT often gives a crystal a spread spin that the real one lacks, so that spin, and any gap that it opens, may not be real.", "The lowest ferrimagnetic state lies 6.6 meV per atom above this one, with the full k-points and before either is relaxed."], "on_the_method": {"known_error": "On compounds with a large volume per atom in our tests, it missed measured formation enthalpies by 0.06 eV per atom and volumes by 1.7% on average. Its competing phases and elements may have used any of our builds. Put on one zero, their energies agreed within 0.13 meV per atom in nine of ten, but about one magnetic run in fifty ended in another state."}}, "run_times": {"relaxation_and_ground_state": ["The learned potential PET-MAD, first guess at the structure, which DFT may not use (3 atoms): 15 s on 4 vCPUs (AMD EPYC).", "r²SCAN+rVV10 single point, 4 runs (3 atoms): from 8 s (375 k-points, light settings) to 32 s (375 k-points, spin-polarised, light settings) on 4 vCPUs (Intel Xeon), summing to 73 s.", "r²SCAN+rVV10 relaxation, 2 runs (3 atoms): 52 s (500 k-points, spin-polarised, 8 steps) and 2.3 min (2,304 k-points, 14 steps) on 16 vCPUs (Intel Xeon).", "r²SCAN+rVV10 single point, 19 runs: from 7 s (3 atoms, 192 k-points, light settings) to 6.9 min (3 atoms, 2,592 k-points, spin-polarised) on 4 vCPUs (Intel Xeon), summing to 17 min.", "r²SCAN+rVV10 relaxation (6 atoms, 225 k-points, spin-polarised, 7 steps): 74 s on 4 vCPUs (Intel Xeon).", "r²SCAN+rVV10 relaxation (6 atoms, 1,296 k-points, spin-polarised, 2 steps): 80 s on 16 vCPUs (Intel Xeon).", "r²SCAN+rVV10 single point with band energies, 3 runs (6 atoms, 1,296 k-points, spin-polarised): from 2.4 min (bands at 16 k-points) to 4.0 min (bands at 216 k-points) on 4 vCPUs (Intel Xeon), summing to 10 min.", "Together these used 3.2 vCPU-hours."]}}